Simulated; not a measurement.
{"formula": "C13H16N2O6S", "space_group": "P1", "property": "band gap", "method": {"name": "HSE06, without phonons or spin–orbit coupling, but for the values that name the coupling", "program": "dft", "known_error": ""}, "notes": ["HSE06's band edges were sought on its k-mesh, at points where the ground state's bands lie at or near their edges, and where its own levels pointed to a narrower gap. So a place that symmetry doesn't fix is usually taken from those bands, and is only rough.", "Coordinates of k are in the reciprocal axes of the conventional cell."], "caution": "The crystal's structure or ground state is in some doubt; see the notes after the results.", "structure": {"cell": {"a": 7.259, "b": 10, "c": 10.28, "alpha": 74.97, "beta": 73.2, "gamma": 79.38}, "sites": [["C", "1a", 0, 0, 0], ["C", "1a", 0.0041, 0.1153, 0.0525], ["C", "1a", 0.0048, 0.4269, 0.3136], ["C", "1a", 0.0939, 0.2635, 0.701], ["C", "1a", 0.1154, 0.4999, 0.7889], ["C", "1a", 0.0469, 0.6509, 0.1366], ["C", "1a", 0.0799, 0.5657, 0.2769], ["C", "1a", 0.2591, 0.276, 0.7365], ["C", "1a", 0.2705, 0.3947, 0.7785], ["C", "1a", 0.2965, 0.5702, 0.2662], ["C", "1a", 0.3439, 0.543, 0.4062], ["C", "1a", 0.3165, 0.7225, 0.1897], ["C", "1a", 0.3755, 0.9736, 0.486], ["C", "1a", 0.4292, 0.4723, 0.1775], ["C", "1a", 0.5572, 0.7578, 0.5989], ["C", "1a", 0.5758, 0.8989, 0.4945], ["C", "1a", 0.6739, 0.0927, -0.0179], ["C", "1a", 0.6857, 0.9718, 0.561], ["C", "1a", 0.6849, 0.2093, 0.0273], ["C", "1a", 0.6969, 0.8812, 0.3499], ["C", "1a", 0.7789, 0.0957, 0.4664], ["C", "1a", 0.8335, 0.8561, 0.6134], ["C", "1a", 0.8313, 0.9902, 0.966], ["C", "1a", 0.8509, 0.2211, 0.0627], ["C", "1a", 0.9432, 0.3712, 0.7061], ["C", "1a", 0.9488, 0.4899, 0.7526], ["H", "1a", -0.0079, 0.6184, 0.3602], ["H", "1a", 0.0809, 0.1735, 0.6658], ["H", "1a", 0.0415, 0.2353, 0.4023], ["H", "1a", 0.1214, 0.5895, 0.8277], ["H", "1a", 0.0691, 0.5849, 0.0626], ["H", "1a", 0.2495, 0.6121, 0.4715], ["H", "1a", 0.2597, 0.7913, 0.2629], ["H", "1a", 0.329, 0.4354, 0.4624], ["H", "1a", 0.286, 0.9848, 0.5891], ["H", "1a", 0.3792, 0.1938, 0.7306], ["H", "1a", 0.3018, 0.914, 0.4453], ["H", "1a", 0.3985, 0.4061, 0.8063], ["H", "1a", 0.3942, 0.4883, 0.0778], ["H", "1a", 0.3847, 0.0763, 0.4161], ["H", "1a", 0.4174, 0.364, 0.2322], ["H", "1a", 0.427, 0.7644, 0.6839], ["H", "1a", 0.4942, 0.5594, 0.3907], ["H", "1a", 0.4655, 0.7402, 0.1339], ["H", "1a", 0.545, 0.081, 0.9555], ["H", "1a", 0.5525, 0.6748, 0.5497], ["H", "1a", 0.5792, 0.4924, 0.1556], ["H", "1a", 0.5643, 0.2907, 0.0355], ["H", "1a", 0.581, 0.0071, 0.6498], ["H", "1a", 0.6309, 0.8145, 0.3115], ["H", "1a", 0.7028, 0.9818, 0.2759], ["H", "1a", 0.734, 0.2803, 0.3632], ["H", "1a", 0.8734, 0.873, 0.7017], ["H", "1a", 0.8253, 0.9027, 0.9242], ["H", "1a", 0.8456, 0.8347, 0.35], ["H", "1a", 0.8631, 0.3097, 0.1006], ["H", "1a", 0.9659, 0.8458, 0.5305], ["H", "1a", 0.9013, 0.7072, 0.1462], ["O", "1a", 0.0971, 0.3256, 0.3886], ["O", "1a", 0.1497, 0.817, 0.8547], ["O", "1a", 0.2057, 0.2463, 0.0911], ["O", "1a", 0.2441, 0.0222, 0.1662], ["O", "1a", 0.3777, 0.9315, 0.9169], ["O", "1a", 0.5739, 0.5435, 0.8344], ["O", "1a", 0.6592, 0.2002, 0.4199], ["O", "1a", 0.7316, 0.2395, 0.6824], ["O", "1a", 0.7195, 0.4575, 0.5768], ["O", "1a", 0.7851, 0.6771, 0.8925], ["O", "1a", 0.8623, 0.413, 0.2785], ["O", "1a", 0.9557, 0.0972, 0.4356], ["N", "1a", 0.1646, 0.1288, 0.1057], ["N", "1a", 0.1968, 0.7462, 0.0907], ["N", "1a", 0.7324, 0.7313, 0.6527], ["N", "1a", 0.7845, 0.3556, 0.653], ["S", "1a", 0.1996, 0.8706, 0.9556], ["S", "1a", 0.7428, 0.6154, 0.7942]], "relaxed_in": "r²SCAN+rVV10", "starting_structure": "a measured one from the Crystallography Open Database"}, "values": {"band_gap_eV": 3.52, "gap_type": "indirect, but nearly direct", "valence_top_at": "zone-boundary point k = (0, 0.5, 0)", "conduction_bottom_at": "zone-boundary point k = (0, 0.5, 0.5)", "least_direct_gap_eV": 3.54, "least_direct_gap_at": "near k = (0.02, 0.35, −0.32)", "band_gap_with_spin_orbit_eV": 3.52}, "ground_state": {"method": "r²SCAN+rVV10", "program": "dft", "energy_above_hull_meV_per_atom": 300, "band_gap_eV": 2.45, "magnetic_order": "none"}, "notes_on_the_results": {"notes": ["Spin–orbit coupling doesn't change the gap in r²SCAN on this structure, and so is taken not to change HSE06's.", "The remaining notes are on the crystal's structure and ground state.", "The crystal's relaxation moved far from the starting structure.", "Its volume ends 6% smaller than in the measured structure from which it began. The calculation leaves out thermal and zero-point expansion."]}, "run_times": {"this_property": ["HSE06 single point with band energies (76 atoms, 18 k-points, bands at 7 k-points): 2.0 min on 32 vCPUs (Intel Xeon).", "r²SCAN single point, 2 runs (76 atoms): 25 s (18 k-points) and 70 s (60 k-points) on 16 vCPUs (Intel Xeon).", "r²SCAN single point with band energies, 2 runs (76 atoms, 18 k-points): 32 s (bands at 24 k-points) and 86 s (bands at 65 k-points) on 16 vCPUs (Intel Xeon).", "r²SCAN+SOC single point with band energies (76 atoms, 18 k-points, with a search for the band edges over many further k-points): 6.0 min on 16 vCPUs (Intel Xeon).", "Together these used 3.6 vCPU-hours.", "Of these, the runs added for a study of the band edges with spin–orbit coupling (methods run: r²SCAN, r²SCAN+SOC) used 2.5 vCPU-hours.", "A calculation may also rest on runs that weren't added for it."]}}